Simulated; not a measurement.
{"formula": "Ag6CrSiO8", "space_group": "I4_1/amd", "property": "surface energy and work function", "of": {"face": "(1 0 1)", "terminations": ["O, with 2 O at 0.61 Å beneath it as cut", "O, with 2 Ag at 0.13 Å and 2 O at 0.61 Å beneath it as cut"]}, "method": {"name": "r²SCAN on a slab", "program": "dft", "known_error": "In our r²SCAN tests, work functions were 0.2 eV too low on average and up to 0.7 (37 faces of 16 crystals), and five elements' mean surface energies within 21% of measurement; compounds' are untested."}, "notes": ["The surface stress is rough: in our test on one face of a metal, it went from 0.8 to 1.9 N/m with the mesh and the thickness.", "The cut isn't flat, but goes round some atoms.", "The cut breaks 17.7 Ag–O (2.19 to 2.47 Å) and 3.0 Ag–Ag (3.04 Å) bonds per nm², for the two new faces together.", "The slab's two sides differ, so its energy and stress are their means, and any pair of numbers is in the order of the terminations.", "The slab is bare and stoichiometric. A learned potential (PET-OMat) chose its cut and starting positions, from which r²SCAN relaxed it, with its middle held. A reconstruction may have been missed, and no other thickness was tried."], "caution": "Some of these results are doubtful; see the notes after them.", "values": {"mean_surface_energy_J_per_m2": 0.55, "work_function_eV": [6.23, 5.09], "mean_tensile_surface_stress_averaged_over_directions_N_per_m": 1.1, "outer_atoms_move_out_from_slab_middle_A": [{"O": -0.41}, {"O": 0.15}]}, "structure": {"origin_choice": 2, "cell": {"a": 6.952, "c": 18.215}, "sites": [["Ag", "8e", 0, 0.25, 0.1386], ["Ag", "16f", 0.2927, 0, 0], ["Cr", "4a", 0, 0.75, 0.125], ["Si", "4b", 0, 0.25, 0.375], ["O", "16h", 0, 0.0544, 0.9261], ["O", "16h", 0, 0.0562, 0.3234]], "relaxed_in": "r²SCAN", "starting_structure": "a calculated one from the Materials Project", "slab": {"atoms": 64, "thickness_A": 13.0, "surface_cell": {"a": 6.95, "b": 10.35, "gamma": 109.6}}}, "ground_state": {"method": "r²SCAN", "program": "dft", "energy_above_hull_meV_per_atom": 0, "magnetic_order": "none"}, "notes_on_the_results": {"notes": ["Relaxing moves Ag atoms by up to 1.0 Å, so the values are of a face that has rearranged, and may no longer end as it was cut.", "Another cut of this face gives 0.53 J/m², as the mean of its two sides.", "The remaining notes are on the crystal's structure and ground state.", "The ground state's bands, in r²SCAN, touch or overlap only slightly, and that functional can close a real gap."]}, "run_times": {"this_property": ["The learned potential PET-OMat, first guess at the structure, which DFT may not use (32 atoms): 15 s on 4 vCPUs (AMD EPYC).", "The learned potential PET-OMat, screening and relaxations of candidate slabs, 5 runs: from 95 s (at most 112 atoms, 1 face) to 20 min (at most 177 atoms, 6 faces) on 16 vCPUs, summing to 40 min.", "r²SCAN relaxation in a fixed cell, 5 runs (cell with vacuum): from 2.1 min (64 atoms, 36 k-points, 6 steps) to 4.0 min (64 atoms, 36 k-points, 5 steps) on 16 vCPUs, summing to 14 min.", "r²SCAN single point, 8 runs: from 22 s (32 atoms, 8×8×8 k-mesh) to 3.2 min (64 atoms, 64 k-points, cell with vacuum) on 16 vCPUs, summing to 14 min.", "r²SCAN single point with band energies, 3 runs (cell with vacuum): from 1.7 min (64 atoms, 64 k-points, bands at 16 k-points) to 3.1 min (64 atoms, 64 k-points, bands at 15 k-points) on 16 vCPUs (AMD EPYC), summing to 7.0 min.", "Together these used 20 vCPU-hours.", "These runs were for 5 cuts of its faces together."]}}